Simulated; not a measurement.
{"formula": "Sc2Ta4Sn3C3", "space_group": "C2/c", "property": "relaxed structure and formation energy", "method": {"name": "r²SCAN", "program": "dft", "known_error": "On alloys and other crystals with few anions or none in our tests, it missed measured formation enthalpies by 0.05 eV per atom and volumes by 1.5% on average. Its competing phases and elements may have used any of our builds. Put on one zero, their energies agreed within 0.13 meV per atom in nine of ten, but about one magnetic run in fifty ended in another state."}, "notes": ["A learned potential took the relaxation's first steps, and DFT finished it. No distortion of lower symmetry was looked for, except any that an order of spins or orbitals brings, so the crystal may be unstable against one.", "The values with spin–orbit coupling rest on a further run, with no atom moved. All the others leave it out.", "The hull is built from a list of measured and predicted phases of these elements, in the same method. Most of those were relaxed by a learned potential and then loosely by DFT, which in a few left the potential's cell as it was.", "In our tests the cohesive energies of 22 transition metals missed by 0.4 eV per atom on average, and a compound carries its elements' errors in proportion.", "The states at the Fermi level are averaged over about 0.1 eV.", "A label such as Ta1 counts that element's sites, in the structure's order.", "Our list of phases has no other structure of this formula, so none was compared.", "r²SCAN puts grey tin, the reference for Sn, about 0.1 eV per atom too far below white tin, the metal (against the real difference in Mehl et al., arXiv:2010.07168). So a metal's formation energy can be about 0.1 eV too high for each Sn atom, as our fit to measured intermetallics also finds, with a wide scatter. That changes its energy above the hull only where elemental Sn is a competing phase."], "structure": {"cell": {"a": 9.74, "b": 5.624, "c": 14.503, "beta": 103.06}, "sites": [["Sc", "8f", 0.0483, 0.0797, 0.9082], ["Ta", "8f", 0.1101, 0.4074, 0.0805], ["Ta", "8f", 0.2277, 0.4207, 0.4195], ["Sn", "4e", 0, 0.5647, 0.25], ["Sn", "8f", 0.1763, 0.0918, 0.252], ["C", "4c", 0.25, 0.25, 0], ["C", "8f", 0.086, 0.2573, 0.5]], "relaxed_in": "r²SCAN", "before_relaxation": {"source": "a calculated one from the Open Quantum Materials Database", "space_group": "C2/c", "cell": {"a": 9.751, "b": 5.63, "c": 14.618, "beta": 102.99}, "sites": [["Sc", "8f", 0.0489, 0.0802, 0.9091], ["Ta", "8f", 0.1102, 0.4078, 0.081], ["Ta", "8f", 0.2271, 0.4204, 0.419], ["Sn", "4e", 0, 0.5684, 0.25], ["Sn", "8f", 0.1744, 0.0891, 0.2519], ["C", "4c", 0.25, 0.25, 0], ["C", "8f", 0.086, 0.2574, 0.5]]}}, "values": {"formation_energy_eV_per_atom": -0.591, "energy_above_hull_meV_per_atom": 60, "cohesive_energy_eV_per_atom": 6.63, "band_gap_eV": 0.0, "states_at_fermi_level_per_eV_per_atom": 0.41, "unenhanced_sommerfeld_coefficient_mJ_per_K2_per_mol_of_atoms": 0.97, "density_g_per_cm3": 10.35, "volume_Å3_per_atom": 16.12, "magnetic_order": "none", "formation_energy_with_spin_orbit_eV_per_atom": -0.592, "band_gap_with_spin_orbit_eV": 0.0, "states_at_fermi_level_with_spin_orbit_per_eV_per_atom": 0.4, "dimensions_of_bonding": 3, "is_polar": false, "nearest_neighbours_Å": {"Ta–C": 2.17, "Sc–C": 2.3, "Sc–Sn": 2.97}, "neighbours": {"Sc": "3 C (2 at 2.30 and 1 at 2.32 Å), 3 Sn (1 at 2.97, 1 at 2.98 and 1 at 3.00 Å), 8 Ta at 3.05 to 3.30 Å and 1 Sc at 3.15 Å", "Ta1 and Ta2": "3 C at 2.17 to 2.20 Å, 5 Ta at 2.98 to 3.29 Å, 3 Sn at 3.00 to 3.03 Å and 4 Sc at 3.05 to 3.30 Å", "Sn1 and Sn2": "2 Sc at 2.97 to 3.00 Å, 4 Ta at 3.00 to 3.03 Å and 6 Sn at 3.16 to 3.42 Å", "C1 and C2": "4 Ta at 2.17 to 2.20 Å and 2 Sc at 2.30 to 2.32 Å [CTa₄Sc₂ octahedron, angles 85 to 98°]"}, "lowest_mixture_of_other_formulas": [{"formula": "Ta4C3", "space_group": "R-3m", "share_of_atoms": 0.583, "formation_energy_eV_per_atom": -0.715, "structure_is_from": "our own calculations"}, {"formula": "ScSn2", "space_group": "I4_1/amd", "share_of_atoms": 0.25, "formation_energy_eV_per_atom": -0.473, "structure_is_from": "the Materials Project"}, {"formula": "ScSn", "space_group": "I4_1/amd", "share_of_atoms": 0.167, "formation_energy_eV_per_atom": -0.695, "structure_is_by_analogy": true}], "energy_above_that_mixture_meV_per_atom": 60}, "notes_on_the_results": {"notes": ["Through its 3 C, Sc shares edges with 1 Sc and 2 Ta, and corners with 1 Sc (Sc–C–Sc 180°) and 8 Ta. Through its 3 C, each Ta shares edges with 1 Sc and 2 Ta, and corners with 4 Sc and 5 Ta (Ta–C–Ta 93 to 180°). That count leaves out Sn.", "The formation energy is relative to hcp Sc (ferromagnetic in r²SCAN, unlike the real metal; the moments lower that metal by about 40 meV per Sc atom), bcc Ta, grey Sn and graphite.", "No lower state came from starting with parallel spins."]}, "run_times": {"relaxation_and_ground_state": ["The learned potential PET-MAD, first guess at the structure, which DFT may not use (24 atoms): 11 s on 4 vCPUs (Intel Xeon).", "r²SCAN single point (24 atoms, 24 k-points, spin-polarised): 54 s on 4 vCPUs (Intel Xeon).", "r²SCAN single point, 4 runs (24 atoms): from 7 s (100 k-points, light settings) to 23 s (100 k-points, spin-polarised, light settings) on 16 vCPUs, summing to 58 s.", "r²SCAN relaxation (24 atoms, 96 k-points, 6 steps): 20 s on 16 vCPUs (AMD EPYC).", "r²SCAN single point with band energies (24 atoms, 120 k-points, bands at 164 k-points): 32 s on 16 vCPUs (AMD EPYC).", "r²SCAN single point with density of states (24 atoms, 50 k-points, 400-point k-mesh for the density of states): 35 s on 16 vCPUs (Intel Xeon).", "r²SCAN+SOC single point with density of states (24 atoms, 50 k-points, 400-point k-mesh for the density of states): 97 s on 16 vCPUs (Intel Xeon).", "Together these used 69 vCPU-minutes."]}}